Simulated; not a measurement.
{"formula": "Sr2Ir3AuGe4", "space_group": "P-4m2", "property": "Mössbauer parameters", "of": {"nucleus": "197Au"}, "method": {"name": "r²SCAN", "program": "dft", "known_error": "Those of linear gold(I) were 11 to 38% too small, and those of square-planar gold(III) up to 1.9 mm/s off, most of all where the measured one is near zero."}, "notes": ["Spin–orbit coupling is left out, which can move the gradients at and beside Ir and Au. In our tests it moved some heavy elements' by next to nothing, and Bi's in Bi₂Se₃ by over half."], "structure": {"cell": {"a": 4.37, "c": 10.166}, "sites": [["Sr", "2g", 0, 0.5, 0.2553], ["Ir", "1a", 0, 0, 0], ["Ir", "2g", 0, 0.5, 0.6214], ["Au", "1b", 0.5, 0.5, 0], ["Ge", "1c", 0.5, 0.5, 0.5], ["Ge", "1d", 0, 0, 0.5], ["Ge", "2g", 0, 0.5, 0.8647]], "relaxed_in": "r²SCAN", "starting_structure": "a calculated one from the Alexandria database"}, "values": {"sites": {"Au": {"isomer_shift_mm_per_s": null, "quadrupole_splitting_mm_per_s": 1.85, "Vzz_1e21_V_per_m2": 17.5, "asymmetry": 0, "Vzz_axis": "along c"}}}, "ground_state": {"method": "r²SCAN", "program": "dft", "energy_above_hull_meV_per_atom": 110, "magnetic_order": "none"}, "notes_on_the_results": {"notes": ["The parameters are for atoms at rest. Velocities are for the γ ray of 77.3 keV. The splitting has the sign of eQVzz, for the ground level's tabulated quadrupole moment Q of +547 mb (Stone, IAEA, INDC(NDS)-0833, 2021).", "At Au the isomer shift comes out as +2.18 mm/s.", "By Löwdin's projections in the DFT code, Au's d orbitals hold 9.57 electrons, and dxy + dx²−y² − (dxz + dyz)/2 − dz² is 0.00, with z along the axis of Vzz. These counts move charge from anions to cations, so they compare only between sites with like neighbours, and to about 0.03 electron. A positive imbalance makes Vzz more positive, but uneven p orbitals, which aren't counted, often outweigh it.", "The isomer shift is against a source in Pt, from the density at the nucleus by a straight line that is fitted to the measured shifts of 12 sites. It misses those by nearly a fifth of their range, so the shift isn't given as a value."]}, "run_times": {"this_property": ["r²SCAN single point with electric field gradients (10 atoms, 2,028 k-points): 2.9 min on 4 vCPUs (Intel Xeon).", "r²SCAN single point with electric field gradients on a coarser k-mesh as a check (10 atoms, 968 k-points): 63 s on 4 vCPUs (Intel Xeon).", "r²SCAN single point (10 atoms, 432 k-points): 88 s on 4 vCPUs (Intel Xeon).", "Together these used 22 vCPU-minutes."]}}